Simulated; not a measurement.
{"formula": "LaMgSn2", "space_group": "I-42m", "property": "shifts of the vibrations at Γ with pressure", "method": {"name": "harmonic modes at Γ, from force constants by perturbation theory in r²SCAN, in cells with 2% less and more volume, with the shape and atoms relaxed", "program": "The DFT code, with our own scripts for the modes and their slopes", "known_error": "In our only test on a metal, Sb, the slope was nearly twice the measured one, while in 14 insulators without moments, half of 62 measured slopes, all under 10 cm⁻¹ per GPa, were met within 0.4."}, "notes": ["A Grüneisen parameter is −d ln ν/d ln V, and a slope is that times the frequency over the bulk modulus, both at zero pressure and 0 K.", "In our tests, two codes' Grüneisen parameters differed by up to 0.15 for lines above 170 cm⁻¹, and mostly by up to 0.4 for those from 90 to 150, and none under 90 was compared. For a line near 90 cm⁻¹ that pressure softens fast, they were −5.9 and −4.4.", "In our tests on 20 non-magnetic metals in r²SCAN, 1.5 times the k-points along each axis changed the highest line's Grüneisen parameter by 3% or less in 18, and by 10 and 14% in the other two.", "The k-points can move a metal's low modes far: in our tests a denser mesh raised one by half in one metal, and made a large imaginary one real in another.", "The values leave out spin–orbit coupling."], "caution": "Some of these results are doubtful; see the notes after them.", "structure": {"cell": {"a": 8.374, "c": 12.535}, "sites": [["La", "4d", 0, 0.5, 0.25], ["La", "4e", 0, 0, 0.159], ["Mg", "8i", 0.1648, 0.1648, 0.3996], ["Sn", "8f", 0.3247, 0, 0], ["Sn", "8i", 0.1914, 0.1914, 0.6529]], "relaxed_in": "r²SCAN", "starting_structure": "a calculated one from the Open Quantum Materials Database"}, "values": {"highest_mode_slope_cm-1_per_GPa": 6.9, "highest_mode_gruneisen_parameter": 1.91, "least_gruneisen_parameter_of_modes_from_50_cm-1": 0.4, "modes": [{"frequency_cm-1": 51, "symmetry": "E", "allowed_in": "Raman and infrared", "gruneisen_parameter": 0.4, "slope_cm-1_per_GPa": 0.4, "kinetic_energy_and_motion": "Sn 66%, La 25%"}, {"frequency_cm-1": 52, "symmetry": "A2", "allowed_in": "neither Raman nor infrared", "gruneisen_parameter": 3.2, "slope_cm-1_per_GPa": 2.9, "kinetic_energy_and_motion": "Sn 96%"}, {"frequency_cm-1": 53, "symmetry": "B2", "allowed_in": "Raman and infrared", "gruneisen_parameter": 2.0, "slope_cm-1_per_GPa": 1.9, "kinetic_energy_and_motion": "Sn 89%"}, {"frequency_cm-1": 59, "symmetry": "E", "allowed_in": "Raman and infrared", "gruneisen_parameter": 2.5, "slope_cm-1_per_GPa": 2.5, "kinetic_energy_and_motion": "Sn 69%, La 28%"}, {"frequency_cm-1": 74, "symmetry": "E", "allowed_in": "Raman and infrared", "gruneisen_parameter": 1.7, "slope_cm-1_per_GPa": 2.2, "kinetic_energy_and_motion": "Sn 51%, La 41%"}, {"frequency_cm-1": 79, "symmetry": "A1", "allowed_in": "Raman", "gruneisen_parameter": 0.8, "slope_cm-1_per_GPa": 1.0, "kinetic_energy_and_motion": "Sn 80%"}, {"frequency_cm-1": 80, "symmetry": "E", "allowed_in": "Raman and infrared", "gruneisen_parameter": 2.2, "slope_cm-1_per_GPa": 3.1, "kinetic_energy_and_motion": "Sn 57%, La 35%"}, {"frequency_cm-1": 87, "symmetry": "B2", "allowed_in": "Raman and infrared", "gruneisen_parameter": 2.2, "slope_cm-1_per_GPa": 3.3, "kinetic_energy_and_motion": "Sn 65%, Mg 26%"}, {"frequency_cm-1": 96, "symmetry": "A1", "allowed_in": "Raman", "gruneisen_parameter": 1.5, "slope_cm-1_per_GPa": 2.5, "kinetic_energy_and_motion": "Sn 42%, La 34%, Mg 24%"}, {"frequency_cm-1": 98, "symmetry": "E", "allowed_in": "Raman and infrared", "gruneisen_parameter": 1.8, "slope_cm-1_per_GPa": 3.0, "kinetic_energy_and_motion": "Sn 67%, La 32%"}, {"frequency_cm-1": 100, "symmetry": "B2", "allowed_in": "Raman and infrared", "gruneisen_parameter": 1.4, "slope_cm-1_per_GPa": 2.5, "kinetic_energy_and_motion": "Sn 66%, La 26%"}, {"frequency_cm-1": 102, "symmetry": "B1", "allowed_in": "Raman", "gruneisen_parameter": 1.5, "slope_cm-1_per_GPa": 2.7, "kinetic_energy_and_motion": "La 65%, Sn 35%"}, {"frequency_cm-1": 103, "symmetry": "B2", "allowed_in": "Raman and infrared", "gruneisen_parameter": 1.9, "slope_cm-1_per_GPa": 3.5, "kinetic_energy_and_motion": "Mg 46%, La 44%"}, {"frequency_cm-1": 104, "symmetry": "A2", "allowed_in": "neither Raman nor infrared", "gruneisen_parameter": 1.6, "slope_cm-1_per_GPa": 2.8, "kinetic_energy_and_motion": "Sn 98%"}, {"frequency_cm-1": 105, "symmetry": "E", "allowed_in": "Raman and infrared", "gruneisen_parameter": 1.7, "slope_cm-1_per_GPa": 3.1, "kinetic_energy_and_motion": "La 53%, Sn 30%, Mg 17%"}, {"frequency_cm-1": 107, "symmetry": "A1", "allowed_in": "Raman", "gruneisen_parameter": 2.8, "slope_cm-1_per_GPa": 5.3, "kinetic_energy_and_motion": "Mg 64%, Sn 29%"}, {"frequency_cm-1": 114, "symmetry": "E", "allowed_in": "Raman and infrared", "gruneisen_parameter": 1.6, "slope_cm-1_per_GPa": 3.2, "kinetic_energy_and_motion": "Sn 58%, La 21%, Mg 21%"}, {"frequency_cm-1": 118, "symmetry": "A2", "allowed_in": "neither Raman nor infrared", "gruneisen_parameter": 1.6, "slope_cm-1_per_GPa": 3.2, "kinetic_energy_and_motion": "Sn 94%"}, {"frequency_cm-1": 121, "symmetry": "B1", "allowed_in": "Raman", "gruneisen_parameter": 1.6, "slope_cm-1_per_GPa": 3.5, "kinetic_energy_and_motion": "Sn 65%, La 24%"}, {"frequency_cm-1": 122, "symmetry": "E", "allowed_in": "Raman and infrared", "gruneisen_parameter": 2.0, "slope_cm-1_per_GPa": 4.2, "kinetic_energy_and_motion": "Sn 59%, La 28%"}, {"frequency_cm-1": 124, "symmetry": "A1", "allowed_in": "Raman", "gruneisen_parameter": 1.4, "slope_cm-1_per_GPa": 3.0, "kinetic_energy_and_motion": "Sn 73%, La 23%"}, {"frequency_cm-1": 130, "symmetry": "B2", "allowed_in": "Raman and infrared", "gruneisen_parameter": 1.9, "slope_cm-1_per_GPa": 4.4, "kinetic_energy_and_motion": "Sn 61%, La 30%"}, {"frequency_cm-1": 138, "symmetry": "E", "allowed_in": "Raman and infrared", "gruneisen_parameter": 1.8, "slope_cm-1_per_GPa": 4.3, "kinetic_energy_and_motion": "La 57%, Sn 36%"}, {"frequency_cm-1": 145, "symmetry": "E", "allowed_in": "Raman and infrared", "gruneisen_parameter": 1.8, "slope_cm-1_per_GPa": 4.4, "kinetic_energy_and_motion": "La 37%, Sn 34%, Mg 29%"}, {"frequency_cm-1": 145, "symmetry": "B2", "allowed_in": "Raman and infrared", "gruneisen_parameter": 1.8, "slope_cm-1_per_GPa": 4.4, "kinetic_energy_and_motion": "La 53%, Sn 40%"}, {"frequency_cm-1": 150, "symmetry": "B1", "allowed_in": "Raman", "gruneisen_parameter": 1.5, "slope_cm-1_per_GPa": 4.0, "kinetic_energy_and_motion": "Sn 91%"}, {"frequency_cm-1": 153, "symmetry": "A1", "allowed_in": "Raman", "gruneisen_parameter": 1.7, "slope_cm-1_per_GPa": 4.6, "kinetic_energy_and_motion": "Sn 72%, La 23%"}, {"frequency_cm-1": 185, "symmetry": "A2", "allowed_in": "neither Raman nor infrared", "gruneisen_parameter": 2.03, "slope_cm-1_per_GPa": 6.5, "kinetic_energy_and_motion": "Mg 88%"}, {"frequency_cm-1": 190, "symmetry": "E", "allowed_in": "Raman and infrared", "gruneisen_parameter": 1.91, "slope_cm-1_per_GPa": 6.3, "kinetic_energy_and_motion": "Mg 89%"}, {"frequency_cm-1": 196, "symmetry": "B1", "allowed_in": "Raman", "gruneisen_parameter": 1.83, "slope_cm-1_per_GPa": 6.3, "kinetic_energy_and_motion": "Mg 85%"}, {"frequency_cm-1": 202, "symmetry": "A1", "allowed_in": "Raman", "gruneisen_parameter": 1.88, "slope_cm-1_per_GPa": 6.6, "kinetic_energy_and_motion": "Mg 89%"}, {"frequency_cm-1": 203, "symmetry": "E", "allowed_in": "Raman and infrared", "gruneisen_parameter": 1.85, "slope_cm-1_per_GPa": 6.6, "kinetic_energy_and_motion": "Mg 90%"}, {"frequency_cm-1": 208, "symmetry": "B2", "allowed_in": "Raman and infrared", "gruneisen_parameter": 1.91, "slope_cm-1_per_GPa": 6.9, "kinetic_energy_and_motion": "Mg 89%"}], "bulk_modulus_GPa": 57, "percent_change_of_axes_for_1_percent_of_volume": {"a": 0.33, "c": 0.34}}, "ground_state": {"method": "r²SCAN", "program": "dft", "energy_above_hull_meV_per_atom": 11, "magnetic_order": "none"}, "notes_on_the_results": {"notes": ["If it's really a metal, free electrons largely hide the infrared lines.", "A separate calculation of its harmonic spectrum, by frozen waves, found no imaginary mode at its own wavevectors."]}, "run_times": {"this_property": ["r²SCAN relaxation in a fixed cell, 5 runs (16 atoms, 200 k-points): from 26 s (1 step) to 76 s (5 steps) on 16 vCPUs (Intel Xeon), summing to 4.0 min.", "r²SCAN DFPT Γ-point phonons with their ground state, 3 runs (16 atoms, 200 k-points): 32 to 65 min each on 16 vCPUs, summing to 2.6 h.", "Together these used 42 vCPU-hours."]}}